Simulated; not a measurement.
{"formula": "Mg3Pd7Si4", "space_group": "C2/m", "property": "relaxed structure and formation energy", "method": {"name": "r²SCAN", "program": "dft", "known_error": "On alloys and other crystals with few anions or none in our tests, it missed measured formation enthalpies by 0.05 eV per atom and volumes by 1.5% on average. Its competing phases and elements may have used any of our builds. Put on one zero, their energies agreed within 0.13 meV per atom in nine of ten, but about one magnetic run in fifty ended in another state."}, "notes": ["A learned potential took the relaxation's first steps, and DFT finished it. No distortion of lower symmetry was looked for, except any that an order of spins or orbitals brings, so the crystal may be unstable against one.", "The hull is built from a list of measured and predicted phases of these elements, in the same method. Most of those were relaxed by a learned potential and then loosely by DFT, which in a few left the potential's cell as it was.", "In our tests the cohesive energies of 22 transition metals missed by 0.4 eV per atom on average, and a compound carries its elements' errors in proportion.", "The states at the Fermi level are averaged over about 0.1 eV.", "A label such as Mg1 counts that element's sites, in the structure's order.", "The formation energy is relative to hcp Mg, fcc Pd (ferromagnetic in r²SCAN, unlike the real metal; the moments lower that metal by about 10 meV per Pd atom) and diamond Si.", "Our list of phases has no other structure of this formula, so none was compared."], "structure": {"cell": {"a": 15.334, "b": 3.908, "c": 8.975, "beta": 125.35}, "sites": [["Mg", "2a", 0, 0, 0], ["Mg", "4i", 0.338, 0, 0.3332], ["Pd", "2c", 0, 0, 0.5], ["Pd", "4i", 0.1703, 0, 0.9183], ["Pd", "4i", 0.2972, 0, 0.643], ["Pd", "4i", 0.4911, 0, 0.2446], ["Si", "4i", 0.1097, 0, 0.386], ["Si", "4i", 0.3337, 0, 0.9334]], "relaxed_in": "r²SCAN", "before_relaxation": {"source": "a calculated one from the Alexandria database", "space_group": "C2/m", "cell": {"a": 15.367, "b": 3.93, "c": 9.025, "beta": 124.67}, "sites": [["Mg", "2a", 0, 0, 0], ["Mg", "4i", 0.3382, 0, 0.3334], ["Pd", "2c", 0, 0, 0.5], ["Pd", "4i", 0.17, 0, 0.915], ["Pd", "4i", 0.2951, 0, 0.6412], ["Pd", "4i", 0.4915, 0, 0.2425], ["Si", "4i", 0.1095, 0, 0.3834], ["Si", "4i", 0.3349, 0, 0.9339]]}}, "values": {"formation_energy_eV_per_atom": -0.617, "energy_above_hull_meV_per_atom": 49, "cohesive_energy_eV_per_atom": 4.37, "band_gap_eV": 0.0, "states_at_fermi_level_per_eV_per_atom": 0.31, "unenhanced_sommerfeld_coefficient_mJ_per_K2_per_mol_of_atoms": 0.74, "density_g_per_cm3": 7.04, "volume_Å3_per_atom": 15.67, "magnetic_order": "none", "dimensions_of_bonding": 3, "is_polar": false, "nearest_neighbours_Å": {"Pd–Si": 2.33, "Mg–Pd": 2.82, "Mg–Si": 2.84}, "neighbours": {"Mg1": "6 Si (2 at 2.84 and 4 at 2.99 Å) and 6 Pd (4 at 3.00 and 2 at 3.09 Å)", "Mg2": "10 Pd at 2.82 to 3.18 Å and 4 Si (2 at 2.91 and 2 at 3.03 Å) [1 more Si at 3.55 Å]", "Pd1": "2 Si at 2.42 Å (180° apart), 4 Mg at 2.82 Å and 6 Pd (4 at 2.95 and 2 at 3.09 Å)", "Pd2": "3 Si (2 at 2.39 and 1 at 2.43 Å), 5 Pd (2 at 2.79, 2 at 2.81 and 1 at 3.09 Å) and 4 Mg (2 at 2.93, 1 at 3.07 and 1 at 3.09 Å)", "Pd3": "4 Si (1 at 2.33, 1 at 2.43 and 2 at 2.52 Å), 3 Pd (1 at 2.79 and 2 at 2.86 Å) and 3 Mg (2 at 2.94 and 1 at 3.18 Å)", "Pd4": "3 Si (1 at 2.41 and 2 at 2.46 Å), 5 Pd (1 at 2.79, 2 at 2.81 and 2 at 2.95 Å) and 4 Mg (1 at 2.88, 2 at 3.00 and 1 at 3.12 Å)", "Si1": "6 Pd at 2.42 to 2.52 Å and 3 Mg (1 at 2.84 and 2 at 2.91 Å)", "Si2": "5 Pd at 2.33 to 2.43 Å and 4 Mg (2 at 2.99 and 2 at 3.03 Å) [1 more Mg at 3.55 Å]"}, "shortest_distances_of_other_pairs_Å": {"Mg–Mg": 3.91, "Si–Si": 3.91}, "lowest_mixture_of_other_formulas": [{"formula": "Mg6Pd16Si7", "space_group": "Fm-3m", "share_of_atoms": 0.6, "formation_energy_eV_per_atom": -0.707, "structure_is_by_analogy": true}, {"formula": "Mg4Pd7Si6", "space_group": "Im-3m", "share_of_atoms": 0.384, "formation_energy_eV_per_atom": -0.599, "structure_is_by_analogy": true}, {"formula": "Pd2Si", "space_group": "P-62m", "share_of_atoms": 0.017, "formation_energy_eV_per_atom": -0.683, "structure_is_from": "the Materials Project"}], "energy_above_that_mixture_meV_per_atom": 49}, "notes_on_the_results": {"notes": ["No lower state came from starting with parallel spins."]}, "run_times": {"relaxation_and_ground_state": ["The learned potential PET-MAD, first guess at the structure, which DFT may not use (14 atoms): 18 s on 4 vCPUs (AMD EPYC).", "r²SCAN single point, 2 runs (14 atoms): 11 s (135 k-points, light settings) and 18 s (48 k-points, spin-polarised) on 4 vCPUs (AMD EPYC).", "r²SCAN single point, 3 runs (14 atoms): from 8 s to 11 s (both of those: 135 k-points, spin-polarised, light settings) on 16 vCPUs (AMD EPYC), summing to 30 s.", "r²SCAN relaxation, 2 runs (14 atoms, 7 steps): 15 s (200 k-points) and 27 s (432 k-points) on 16 vCPUs (AMD EPYC).", "r²SCAN single point with band energies (14 atoms, 240 k-points, bands at 315 k-points): 17 s on 16 vCPUs (AMD EPYC).", "Together these used 27 vCPU-minutes."]}}